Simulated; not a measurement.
{"formula": "Ca2Ir5Si4", "space_group": "Fmmm", "property": "electric field gradients and quadrupole couplings", "method": {"name": "r²SCAN", "program": "dft", "known_error": "These runs use's own PAW data, which differ from the ground state's."}, "notes": ["The gradients are for atoms at rest. Vzz is the tensor's principal value of largest size. A coupling is the size of eQVzz/h, for the isotope's tabulated quadrupole moment Q (Stone, IAEA, INDC(NDS)-0833, 2021). A site's number counts its element's sites in the structure's order.", "Spin–orbit coupling is left out, which can move the gradients at and beside Ir. In our tests it moved some heavy elements' by next to nothing, and Bi's in Bi₂Se₃ by over half."], "caution": "Some of these results are doubtful; see the notes after them.", "structure": {"cell": {"a": 5.624, "b": 9.756, "c": 13.852}, "sites": [["Ca", "8i", 0, 0, 0.3762], ["Ir", "4a", 0, 0, 0], ["Ir", "8e", 0.25, 0.25, 0], ["Ir", "8f", 0.25, 0.25, 0.25], ["Si", "16m", 0, 0.1601, 0.1291]], "relaxed_in": "r²SCAN", "starting_structure": "a calculated one from the Alexandria database"}, "values": {"sites": {"Ca": {"Vzz_1e21_V_per_m2": 1.43, "asymmetry": 0.9, "isotope": "43Ca", "quadrupole_coupling_size_MHz": 1.41, "highest_NQR_line_MHz": 0.276}, "Ir1": {"Vzz_1e21_V_per_m2": 2.6, "asymmetry": 0.04, "Vzz_axis": "along b", "isotope": "191Ir", "quadrupole_coupling_size_MHz": 51.4, "highest_NQR_line_MHz": 25.7}, "Ir2": {"Vzz_1e21_V_per_m2": 19.7, "asymmetry": 0.44, "Vzz_axis": "along c", "isotope": "191Ir", "quadrupole_coupling_size_MHz": 388, "highest_NQR_line_MHz": 200}, "Ir3": {"Vzz_1e21_V_per_m2": -18.6, "asymmetry": 0.76, "Vzz_axis": "along a", "isotope": "191Ir", "quadrupole_coupling_size_MHz": 367, "highest_NQR_line_MHz": 200}, "Si": {"Vzz_1e21_V_per_m2": -4.49, "asymmetry": 0.92}}}, "ground_state": {"method": "r²SCAN", "program": "dft", "energy_above_hull_meV_per_atom": 96, "magnetic_order": "none"}, "notes_on_the_results": {"notes": ["By Löwdin's projections in the DFT code, Ir1's d orbitals hold 8.12 electrons, and dxy + dx²−y² − (dxz + dyz)/2 − dz² is +0.20, with z along the axis of Vzz; Ir2's d orbitals hold 8.17 electrons, and dxy + dx²−y² − (dxz + dyz)/2 − dz² is −0.05, with z along the axis of Vzz; Ir3's d orbitals hold 8.19 electrons, and dxy + dx²−y² − (dxz + dyz)/2 − dz² is +0.23, with z along the axis of Vzz. These counts move charge from anions to cations, so they compare only between sites with like neighbours, and to about 0.03 electron. A positive imbalance makes Vzz more positive, but uneven p orbitals, which aren't counted, often outweigh it.", "The gradient at Ir1, Ir2 and Ir3 is less sure than the known error says.", "At Ca and Si, a coarser mesh of k-points may change the gradient by up to a quarter, or by 0.04 × 10²¹ V/m² where it is small.", "Where the asymmetry is near 1, Vzz's sign and axis say little."]}, "run_times": {"this_property": ["r²SCAN single point with electric field gradients (11 atoms, 1,152 k-points): 1.9 min on 4 vCPUs (Intel Xeon).", "r²SCAN single point with electric field gradients on a coarser k-mesh as a check (11 atoms, 480 k-points): 44 s on 4 vCPUs (Intel Xeon).", "r²SCAN single point (11 atoms, 480 k-points): 26 s on 4 vCPUs (AMD EPYC).", "Together these used 12 vCPU-minutes."]}}